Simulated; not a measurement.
{"formula": "Co3O4", "space_group": "Fd-3m", "property": "relaxed structure and ground state", "method": {"name": "PBE+D3", "program": "dft", "in_general": "The crystal is relaxed with density functional theory in a plane-wave PAW code, using PBE+D3, with spin. That is PBE, a GGA functional, with the D3(BJ) correction for dispersion forces. DFT starts from a learned potential's guess (PET-MAD or PET-OMat) where that lies near the starting structure, and from the starting structure too where the guess goes far. A few collinear magnetic orders are tried wherever a moment survives, and the relaxation keeps the starting symmetry unless such an order lowers it. All this is at 0 K, for perfectly ordered crystals, without zero-point energy, spin–orbit coupling or a Hubbard U."}, "caution": "Some of these results are doubtful; see the notes after them.", "structure": {"origin_choice": 2, "cell": {"a": 8.057}, "sites": [["Co", "8a", 0.125, 0.125, 0.125], ["Co", "16d", 0.5, 0.5, 0.5], ["O", "32e", 0.2626, 0.2626, 0.2626]], "relaxed_in": "PBE+D3", "starting_structure": "a measured one from the Crystallography Open Database", "before_relaxation": {"space_group": "Fd-3m", "origin_choice": 2, "cell": {"a": 8.082}, "sites": [["Co", "8a", 0.125, 0.125, 0.125], ["Co", "16d", 0.5, 0.5, 0.5], ["O", "32e", 0.2627, 0.2627, 0.2627]]}}, "values": {"volume_Å3_per_atom": 9.34, "density_g_per_cm3": 6.12, "formation_energy_eV_per_atom": -1.045, "band_gap_eV": 0.34, "least_direct_gap_eV": 0.34, "magnetic_order": "antiferromagnetic", "net_spin_moment_μB_per_formula_unit": 0.0, "largest_atomic_spin_moment_μB": 2.1}, "measured": ["Measured at 301 K: a = 8.082 Å (Physics and Chemistry of Minerals 17, 168, 1990; COD 9005887). The relaxed volume is 0.9% smaller. In the measured cell, the relaxed fractional coordinates put every atom within 0.01 Å of its measured place."], "notes_on_the_results": {"notes": ["Relaxed Co₃O₄: space group Fd-3m, 14 atoms in the primitive cell, 9.34 Å³ per atom, 6.12 g/cm³", "Neighbours: Co1 has 4 O at 1.92 Å [CoO₄ tetrahedron]. Co2 has 6 O at 1.92 Å [CoO₆ octahedron, angles 84 to 96°]. O has 4 Co at 1.92 Å. The shortest Co–Co distance is 2.85 Å.", "Formation energy: −1.045 eV per atom, from ferromagnetic hcp Co (space group P6_3/mmc) and O₂ molecules.", "D3's coefficients for Co aren't steady in this crystal. As its lengths go from 85% to 102%, their change moves D3's energy by 17.5 meV per atom, by the program s-dftd3. In our tests of HSE06+D3, crystals in which it moved by over 8 meV per atom typically came out 2% larger in volume than in r²SCAN+rVV10, and others 3% smaller. So this cell and its energy may be false.", "Magnetism: antiferromagnetic, with no net moment. Spins are opposed in all of the Co1–Co1 pairs at 3.49 Å. The spins form alternating (100) layers, 2.0 Å apart. The moments within atomic spheres, whose radii are about 0.4 of each atom's shortest bond and so grow with it, are Co1 ±2.10, O ±0.05 μB.", "This is the lowest state found from 11 collinear starts. On the structure relaxed from parallel spins, rougher runs with fewer k-points give the states these energies in meV per magnetic atom, by the share of Co1–Co1 pairs that are opposed: this order (all at 3.49 Å), −34; 3/4 at 3.49 Å, −25; half at 3.49 Å, −16.8; parallel, 0. With the full k-points, and relaxed only where that promised a gain, this state lies 34 meV per magnetic atom below parallel spins. Relaxing this order promised next to no gain, so its structure is the one to which the parallel start relaxed. The list leaves out further states, from +3.1 up. The atoms that count as magnetic here are 1/3 of the Co.", "Band gap (PBE+D3): 0.34 eV, direct, at X."], "on_the_method": {"caveats": ["D3's coefficients for Co aren't steady in this crystal. As its lengths go from 85% to 102%, their change moves D3's energy by 17.5 meV per atom, by the program s-dftd3. In our tests of HSE06+D3, crystals in which it moved by over 8 meV per atom typically came out 2% larger in volume than in r²SCAN+rVV10, and others 3% smaller. So this cell and its energy may be false.", "D3's coefficients change steeply with this crystal's size, which may have given it a false cell, energy, modulus or magnetic order."]}}, "run_times": {"this_calculation": ["PBE+D3 single point, 17 runs: from 2 s (14 atoms, 5×5×5 k-mesh, light settings) to 92 s (14 atoms, 5×5×5 k-mesh, spin-polarised, light settings) on 4 vCPUs, summing to 5.3 min.", "PBE+D3 relaxation (14 atoms, 5×5×5 k-mesh, spin-polarised, 6 steps): 30 s on 4 vCPUs (Intel Xeon).", "PBE+D3 single point with band energies, 2 runs (14 atoms, 7×7×7 k-mesh, spin-polarised): 27 s (bands at 4 k-points) and 42 s (bands at 46 k-points) on 4 vCPUs (AMD EPYC).", "s-dftd3, D3 dispersion energies at several volumes (14 atoms): 1 s on 4 vCPUs (AMD EPYC).", "Together these used 28 vCPU-minutes."]}}